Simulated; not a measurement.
{"formula": "Li3AuS2", "space_group": "Ibam", "property": "Seebeck coefficient against doping and temperature", "of": {"carriers": "electrons"}, "method": {"name": "Boltzmann equation at a constant relaxation time, on r²SCAN's bands with spin–orbit coupling", "program": "The DFT code and BoltzTraP2 26.3.1", "known_error": "In our only tests with gaps over 1 eV in r²SCAN, on three oxides and TiCoSb, whose gaps reach 2.2 eV, it fell short of all 14 measured coefficients, typically by a third."}, "notes": ["BoltzTraP2 interpolated the bands from 262 k-points that symmetry leaves distinct, and misses further points near the edges by about 1 meV.", "Each mass is that of one parabolic band with as many electrons and the same conductivity or Seebeck coefficient.", "The values without an axis are for grains of all orientations side by side.", "While one sign of carrier conducts, the coefficient depends on how the relaxation time changes with energy, and not on its length. The second set of values has scattering in proportion to the density of states, which in doped crystals missed measurements by more, nearly always falling short, and sometimes had the wrong sign.", "The highest power factor is sought among the dopings of 10¹⁷ to 10²¹ per cm³ that give the coefficient the carriers' own sign, and leave the Fermi level within 0.5 eV of the gap.", "Doping only moves the Fermi level in the static crystal's bands, which is crude at 10²¹ per cm³. Phonon drag and polarons are left out, and whether the crystal can be so doped or so heated isn't calculated.", "The remaining notes are on the crystal's structure and ground state.", "The gap in r²SCAN is typically 20 to 30% too narrow, by our tests.", "With spin–orbit coupling a gap in r²SCAN is usually too narrow, so it needn't be nearer the real one than the gap without."], "caution": "The crystal's structure or ground state is in some doubt; see the notes after the results.", "structure": {"cell": {"a": 5.786, "b": 11.268, "c": 6.295}, "sites": [["Li", "4a", 0, 0, 0.25], ["Li", "8g", 0, 0.2723, 0.25], ["Au", "4d", 0.5, 0, 0], ["S", "8j", 0.2069, 0.1411, 0]], "relaxed_in": "r²SCAN", "starting_structure": "a measured one from the Crystallography Open Database"}, "values": {"net_doping_per_cm3": [1e+18, 1e+19, 1e+20, 1e+21], "seebeck_coefficient_microvolt_per_K": {"300 K": [-441, -248, -90, -16], "600 K": [-533, -336, -155, -33], "900 K": [-586, -388, -199, -52]}, "seebeck_coefficient_with_scattering_by_density_of_states_microvolt_per_K": {"300 K": [-384, -198, -60, 2], "600 K": [-480, -285, -112, -3], "900 K": [-532, -336, -151, -10]}, "seebeck_coefficient_by_axis_microvolt_per_K": {"a": {"300 K": [-444, -251, -91, -21], "600 K": [-536, -339, -157, -42], "900 K": [-589, -392, -203, -62]}, "b": {"300 K": [-439, -247, -89, -4], "600 K": [-532, -335, -154, -9], "900 K": [-582, -384, -194, -22]}, "c": {"300 K": [-440, -247, -88, -21], "600 K": [-531, -334, -153, -43], "900 K": [-585, -388, -199, -64]}}, "conductivity_over_relaxation_time_1e18_per_ohm_m_s": {"300 K": [0.066, 0.66, 6.3, 49], "600 K": [0.063, 0.63, 6.1, 47], "900 K": [0.061, 0.6, 5.9, 45]}, "conductivity_over_relaxation_time_by_axis_1e18_per_ohm_m_s": {"a": {"300 K": [0.071, 0.71, 7.0, 58], "600 K": [0.07, 0.7, 6.9, 57], "900 K": [0.068, 0.68, 6.7, 55]}, "b": {"300 K": [0.063, 0.62, 5.9, 42], "600 K": [0.06, 0.59, 5.8, 38], "900 K": [0.057, 0.56, 5.5, 35]}, "c": {"300 K": [0.063, 0.63, 6.0, 46], "600 K": [0.06, 0.6, 5.8, 46], "900 K": [0.057, 0.57, 5.5, 44]}}, "fermi_level_above_the_conduction_band_bottom_eV": {"300 K": [-0.06, 0.0, 0.11, 0.48], "600 K": [-0.19, -0.06, 0.09, 0.47], "900 K": [-0.33, -0.15, 0.06, 0.45]}, "conductivity_mass_in_electron_masses": {"300 K": [0.43, 0.43, 0.45, 0.57], "600 K": [0.45, 0.45, 0.46, 0.6], "900 K": [0.47, 0.47, 0.48, 0.63]}, "seebeck_mass_in_electron_masses": {"300 K": [0.67, 0.67, 0.68, 0.54], "600 K": [0.68, 0.68, 0.69, 0.56], "900 K": [0.68, 0.68, 0.68, 0.59]}, "highest_power_factor_over_relaxation_time_1e10_W_per_m_K2_s": {"300 K": 5.4, "600 K": 15, "900 K": 25}, "doping_at_that_power_factor_per_cm3": {"300 K": 5e+19, "600 K": 1e+20, "900 K": 2e+20}, "seebeck_coefficient_at_that_power_factor_microvolt_per_K": {"300 K": -130, "600 K": -137, "900 K": -148}, "gap_of_these_bands_eV": 2.18}, "ground_state": {"method": "r²SCAN", "program": "dft", "energy_above_hull_meV_per_atom": 0, "magnetic_order": "none"}, "notes_on_the_results": {"notes": ["The bands have a gap of 2.18 eV, against a gap of 2.39 eV without spin–orbit coupling.", "Within 0.3 eV of their bottom, the conduction bands have minima at the zone-boundary point k = (0, 1, 0) (one valley) and at Γ (one valley, 0.01 eV higher). Here k is in the reciprocal axes of the conventional cell. Valleys with a barrier of under 15 meV between them count as one.", "The remaining notes are on the crystal's structure and ground state.", "Learned potentials relaxed some other structures of this formula and put them higher, and DFT didn't calculate them, so one may still be lower."]}, "run_times": {"this_property": ["r²SCAN+SOC single point with band energies, 4 runs (12 atoms, 48 k-points): from 5 s (bands at 4 k-points) to 33 s (bands at 130 k-points) on 16 vCPUs (AMD EPYC), summing to 67 s.", "BoltzTraP2, band interpolation and Boltzmann transport (12 atoms, 8 bands, 262 irreducible k-points): 12 s on 4 vCPUs (AMD EPYC).", "BoltzTraP2, band interpolation and search for valleys (12 atoms, 8 bands, 262 irreducible k-points): 8 s on 4 vCPUs (AMD EPYC).", "Together these used 19 vCPU-minutes."]}}